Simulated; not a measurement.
{"formula": "BaCu6Si2", "space_group": "P4/mmm", "property": "relaxed structure and formation energy", "method": {"name": "r²SCAN", "program": "dft", "known_error": "On alloys and other crystals with few anions or none in our tests, it missed measured formation enthalpies by 0.05 eV per atom and volumes by 1.5% on average. Its competing phases and elements may have used any of our builds. Put on one zero, their energies agreed within 0.13 meV per atom in nine of ten, but about one magnetic run in fifty ended in another state."}, "notes": ["The hull is built from a list of measured and predicted phases of these elements, in the same method. Most of those were relaxed by a learned potential and then loosely by DFT, which in a few left the potential's cell as it was.", "In our tests the cohesive energies of 22 transition metals missed by 0.4 eV per atom on average, and a compound carries its elements' errors in proportion.", "The states at the Fermi level are averaged over about 0.1 eV.", "A label such as Cu1 counts that element's sites, in the structure's order.", "The formation energy is relative to bcc Ba, fcc Cu and diamond Si.", "Our list of phases has no other structure of this formula, so none was compared."], "structure": {"cell": {"a": 4.127, "c": 8.785}, "sites": [["Ba", "1a", 0, 0, 0], ["Cu", "1b", 0, 0, 0.5], ["Cu", "1d", 0.5, 0.5, 0.5], ["Cu", "4i", 0, 0.5, 0.3396], ["Si", "2h", 0.5, 0.5, 0.2166]], "relaxed_in": "r²SCAN", "before_relaxation": {"source": "a calculated one from the Alexandria database", "space_group": "P4/mmm", "cell": {"a": 4.313, "c": 7.85}, "sites": [["Ba", "1a", 0, 0, 0], ["Cu", "1b", 0, 0, 0.5], ["Cu", "1d", 0.5, 0.5, 0.5], ["Cu", "4i", 0, 0.5, 0.3262], ["Si", "2h", 0.5, 0.5, 0.1852]]}}, "values": {"formation_energy_eV_per_atom": -0.127, "energy_above_hull_meV_per_atom": 74, "cohesive_energy_eV_per_atom": 3.99, "band_gap_eV": 0.0, "states_at_fermi_level_per_eV_per_atom": 0.36, "unenhanced_sommerfeld_coefficient_mJ_per_K2_per_mol_of_atoms": 0.86, "density_g_per_cm3": 6.38, "volume_Å3_per_atom": 16.63, "magnetic_order": "none", "dimensions_of_bonding": 3, "is_polar": false, "nearest_neighbours_Å": {"Cu–Si": 2.33, "Cu–Cu": 2.5, "Ba–Si": 3.48}, "neighbours": {"Ba": "8 Si at 3.48 Å, 8 Cu at 3.63 Å and 4 Ba at 4.13 Å", "Cu1": "12 Cu (8 at 2.50 and 4 at 2.92 Å) [distorted cuboctahedron]", "Cu2": "2 Si at 2.49 Å and 12 Cu (8 at 2.50 and 4 at 2.92 Å)", "Cu3": "2 Si at 2.33 Å, 9 Cu (4 at 2.50, 1 at 2.82 and 4 at 2.92 Å) and 2 Ba at 3.63 Å", "Si": "5 Cu (4 at 2.33 and 1 at 2.49 Å) and 4 Ba at 3.48 Å"}, "shortest_distances_of_other_pairs_Å": {"Si–Si": 3.81}, "lowest_mixture_of_other_formulas": [{"formula": "Cu", "share_of_atoms": 0.422}, {"formula": "BaCu9Si4", "space_group": "I4/mcm", "share_of_atoms": 0.311, "formation_energy_eV_per_atom": -0.218, "structure_is_from": "the Materials Project"}, {"formula": "Ba2CuSi3", "space_group": "Fddd", "share_of_atoms": 0.267, "formation_energy_eV_per_atom": -0.499, "structure_is_by_analogy": true}], "energy_above_that_mixture_meV_per_atom": 74}, "notes_on_the_results": {"notes": ["DFT reaches this structure both by itself and after a learned potential has taken the relaxation's first steps. No distortion of lower symmetry was looked for, except any that an order of spins or orbitals brings, so the crystal may be unstable against one.", "No lower state came from starting with parallel spins."]}, "run_times": {"relaxation_and_ground_state": ["The learned potential PET-MAD, first guess at the structure, which DFT may not use (9 atoms): 8 s on 4 vCPUs (AMD EPYC).", "r²SCAN single point, 6 runs (9 atoms): from 8 s (216 k-points, light settings) to 18 s (64 k-points, spin-polarised) on 4 vCPUs (Intel Xeon), summing to 77 s.", "r²SCAN relaxation, 3 runs (9 atoms): from 11 s (100 k-points, 2 steps) to 23 s (294 k-points, 6 steps) on 4 vCPUs (Intel Xeon), summing to 54 s.", "r²SCAN single point with band energies (9 atoms, 294 k-points, bands at 148 k-points): 11 s on 16 vCPUs (Intel Xeon).", "Together these used 12 vCPU-minutes."]}}